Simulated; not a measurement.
{"formula": "Yb2CuOsO6", "space_group": "C2/m", "property": "magnetic ground state among collinear orders", "method": {"name": "r²SCAN+U (U = 3 eV on Cu)", "program": "dft", "known_error": "It can choose the wrong order, or give one to a crystal that really has none, and on three antiferromagnets of divalent Cu in our tests, r²SCAN with a U made the strongest coupling 1.3 to 1.9 times the measured one."}, "notes": ["The moments are spins alone, and a site's is that within a sphere whose radius is about 0.4 of its atom's shortest bond. That holds only a third to three quarters of a 4d or 5d ion's spin.", "A label such as O1 counts that element's sites, in the structure's order.", "The values with spin–orbit coupling rest on a further run, with no atom moved and the spins started along c. All the others leave it out.", "r²SCAN binds trivalent Yb too weakly, by about 0.6 eV for each Yb atom beyond its usual error, and divalent YbCl₂ by 0.4, in our tests against measurement. It also puts Yb's filled 4f levels too high, which narrows the gap of a compound of divalent Yb or closes it.", "The magnetic orders were compared without spin–orbit coupling, which is strong on Os, and can change which is lowest."], "caution": "Some of these results are doubtful; see the notes after them.", "structure": {"cell": {"a": 9.876, "b": 5.303, "c": 5.262, "beta": 120.02}, "sites": [["Yb", "4i", 0.2458, 0, 0.7141], ["Cu", "2a", 0, 0, 0], ["Os", "2d", 0, 0.5, 0.5], ["O", "4i", 0.2885, 0, 0.1644], ["O", "8j", 0.0755, 0.2485, 0.324]], "relaxed_in": "r²SCAN+U (U = 3 eV on Cu)", "starting_structure": "a calculated one from the Alexandria database"}, "values": {"magnetic_order": "antiferromagnetic", "kind_of_order_is_decided_in_this_method": true, "net_moment_μB_per_formula_unit": 0.0, "site_moments_μB": {"Yb": [0.58, -0.58], "Cu": [0.55, -0.55], "Os": [1.25, -1.25], "O1": [0.15, -0.15]}, "with_spin_orbit": {"sizes_of_spin_moments_μB": {"Yb": 0.48, "Cu": 0.55, "Os": 1.18, "O": {"from": 0.02, "to": 0.14}}}, "without_it_on_the_same_k_points": {"sizes_of_spin_moments_μB": {"Yb": 0.58, "Cu": 0.55, "Os": 1.25, "O": {"from": 0.03, "to": 0.15}}}, "list_of_orders": [{"order": "the ground state's order (spins opposed in all of the Cu–Os pairs at 3.74 Å, none at 4.28 Å, all of the Yb–Yb pairs at 3.51 Å and none of the Os–Yb pairs at 3.22 Å)", "energy_meV_per_magnetic_atom": -18.9}, {"order": "spins opposed in half of the Cu–Os pairs at 3.74 Å, none at 4.28 Å, half of the Yb–Yb pairs at 3.51 Å and all of the Os–Yb pairs at 3.22 Å", "energy_meV_per_magnetic_atom": -15.0}, {"order": "spins opposed in half of the Cu–Os pairs at 3.74 Å, all at 4.28 Å, half of the Yb–Yb pairs at 3.51 Å and all of the Os–Yb pairs at 3.22 Å", "energy_meV_per_magnetic_atom": -14.2}, {"order": "spins opposed in all of the Cu–Os pairs at 3.74 Å, all at 4.28 Å, all of the Yb–Yb pairs at 3.51 Å and half of the Os–Yb pairs at 3.22 Å", "energy_meV_per_magnetic_atom": -9.1}, {"order": "Cu opposed to Yb and Os (spins opposed in all of the Cu–Os pairs at 3.74 Å, all at 4.28 Å, none of the Yb–Yb pairs at 3.51 Å and none of the Os–Yb pairs at 3.22 Å)", "energy_meV_per_magnetic_atom": -5.6}, {"order": "Os opposed to Yb and Cu (spins opposed in all of the Cu–Os pairs at 3.74 Å, all at 4.28 Å, none of the Yb–Yb pairs at 3.51 Å and all of the Os–Yb pairs at 3.22 Å)", "energy_meV_per_magnetic_atom": 0}, {"order": "Cu and Os opposed to Yb (spins opposed in none of the Cu–Os pairs at 3.74 Å, none at 4.28 Å, none of the Yb–Yb pairs at 3.51 Å and all of the Os–Yb pairs at 3.22 Å)", "energy_meV_per_magnetic_atom": 5.8}]}, "ground_state": {"method": "r²SCAN+U", "program": "dft", "energy_above_hull_meV_per_atom": 84}, "notes_on_the_results": {"notes": ["By their coarse meshes of k-points, the list's energies can be several meV off.", "Cu and Os spins are opposed in all of the Cu–Os pairs at 3.74 Å and in none at 4.28 Å. Yb spins are opposed in all of the Yb–Yb pairs at 3.51 Å and in all at 3.98 Å. The spins form alternating (010) layers, 2.7 Å apart. The pairs of Cu and Os spins that O bridges at over 140° are Cu–O–Os at 3.74 Å (142°), all opposed; and Cu–O–Os at 4.28 Å (145°), all parallel.", "This is the lowest state found from 17 collinear starts. The list's distances and energies, per Yb or Cu or Os atom, are from rougher runs with fewer k-points, on the structure relaxed from parallel spins. With the two compared states relaxed and with the full k-points, this state lies 5.4 meV per Yb or Cu or Os atom below the state that parallel spins led to. Some spins of a parallel start turned over by themselves, so there is no relaxed parallel state to compare with. The list leaves out further states, from −12.7 up.", "The electrons with a U may settle in several states, and this is the lowest that a search found in this cell. A run that starts from free atoms' orbitals, with high parallel spins, ends instead in another metallic state. That lies 4 meV per atom above the lowest state that a search of the orbitals finds, with both on a starting guess that a learned potential had relaxed and DFT hadn't.", "The crystal comes out as a metal with its U, which suits insulators: a U favours moments, and an order of charges or orbitals that would open a gap can be missed."]}}